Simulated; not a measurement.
{"formula": "KHS3", "space_group": "P2_1", "property": "relaxed structure and formation energy", "method": {"name": "r²SCAN", "program": "dft", "known_error": "On compounds other than oxides and halides in our tests, it missed measured formation enthalpies by 0.06 eV per atom and volumes by 1.6% on average. Its competing phases and elements may have used any of our builds. Put on one zero, their energies agreed within 0.13 meV per atom in nine of ten, but about one magnetic run in fifty ended in another state."}, "notes": ["A learned potential took the relaxation's first steps, and DFT finished it. No distortion of lower symmetry was looked for, except any that an order of spins or orbitals brings, so the crystal may be unstable against one.", "The hull is built from a list of measured and predicted phases of these elements, in the same method. Most of those were relaxed by a learned potential and then loosely by DFT, which in a few left the potential's cell as it was.", "The formation energy leaves out zero-point energy, which matters with so much hydrogen.", "A label such as S1 counts that element's sites, in the structure's order.", "The formation energy is relative to bcc K, H₂ molecules and orthorhombic S₈.", "Our list of phases has no other structure of this formula, so none was compared.", "The gap in r²SCAN is typically 20 to 30% too narrow, by our tests."], "structure": {"cell": {"a": 5.098, "b": 7.624, "c": 6.24, "beta": 107.76}, "sites": [["K", "2a", 0.0319, 0, 0.3019], ["H", "2a", 0.2634, 0.089, 0.8735], ["S", "2a", 0.0777, 0.4175, 0.2179], ["S", "2a", 0.3667, 0.6099, 0.3468], ["S", "2a", 0.4826, 0.2092, 0.9036]], "relaxed_in": "r²SCAN", "before_relaxation": {"source": "a calculated one from the Alexandria database", "space_group": "P2_1", "cell": {"a": 5.174, "b": 7.775, "c": 6.37, "beta": 108.87}, "sites": [["K", "2a", 0.0326, 0, 0.2948], ["H", "2a", 0.2647, 0.085, 0.8653], ["S", "2a", 0.0758, 0.4253, 0.226], ["S", "2a", 0.3653, 0.6155, 0.3459], ["S", "2a", 0.4868, 0.204, 0.9031]]}}, "values": {"formation_energy_eV_per_atom": -0.522, "energy_above_hull_meV_per_atom": 28, "cohesive_energy_eV_per_atom": 2.93, "band_gap_eV": 2.02, "gap_is_direct": false, "least_direct_gap_eV": 2.13, "density_g_per_cm3": 1.96, "volume_Å3_per_atom": 23.1, "magnetic_order": "none", "dimensions_of_bonding": 3, "is_polar": true, "nearest_neighbours_Å": {"H–S": 1.41, "S–S": 2.06, "K–S": 3.18}, "neighbours": {"K": "9 S at 3.18 to 3.82 Å [2 more S at 4.02 to 4.08 Å]", "H": "1 S at 1.41 Å, facing 1 S at 2.11 Å (S–H···S 172°)", "S1": "1 S at 2.06 Å and 3 K (1 at 3.18, 1 at 3.25 and 1 at 3.27 Å)", "S2": "2 S at 2.06 and 2.08 Å (110° apart) and 3 K (1 at 3.29, 1 at 3.40 and 1 at 3.51 Å)", "S3": "1 H at 1.41 Å, 1 S at 2.08 Å and 3 K (1 at 3.37, 1 at 3.51 and 1 at 3.82 Å)"}, "lowest_mixture_of_other_formulas": [{"formula": "KS3", "space_group": "P2_1/c", "share_of_atoms": 0.64, "formation_energy_eV_per_atom": -0.625, "structure_is_from": "the Materials Project"}, {"formula": "H2S", "space_group": "Pbcm", "share_of_atoms": 0.24, "formation_energy_eV_per_atom": -0.171, "structure_is_from": "the Materials Project"}, {"formula": "KSH", "space_group": "P2_1/m", "share_of_atoms": 0.12, "formation_energy_eV_per_atom": -0.911, "structure_is_from": "the Materials Project"}], "energy_above_that_mixture_meV_per_atom": 28}, "notes_on_the_results": {"notes": ["The relaxed crystal is itself among the listed phases, one from Alexandria.", "No moments survive from a start with parallel spins.", "The band gap is indirect, from the zone-boundary point k = (0, 0, 0.5) to the zone-boundary point k = (0.5, 0, −0.5). The least direct gap lies at a point near k = (0.03, 0, 0.42). Here k is in the reciprocal axes of the conventional cell."]}, "run_times": {"relaxation_and_ground_state": ["The learned potential PET-MAD, first guess at the structure, which DFT may not use (10 atoms): 14 s on 4 vCPUs (AMD EPYC).", "r²SCAN single point, 2 runs (10 atoms): 8 s (40 k-points, spin-polarised) and 15 s (160 k-points) on 4 vCPUs (AMD EPYC).", "r²SCAN relaxation (10 atoms, 40 k-points, 8 steps): 13 s on 4 vCPUs (AMD EPYC).", "r²SCAN single point with band energies (10 atoms, 40 k-points, bands at 104 k-points): 7 s on 16 vCPUs (AMD EPYC).", "r²SCAN single point with band energies, 2 runs (10 atoms, 40 k-points): 8 s (bands at 10 k-points) and 11 s (bands at 21 k-points) on 4 vCPUs.", "Together these used 6.5 vCPU-minutes."]}}